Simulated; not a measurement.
{"formula": "Y3In", "space_group": "I4/mmm", "property": "altermagnetism and spin splitting", "method": {"name": "r²SCAN", "program": "dft", "known_error": "Its classing of a given order agreed with a second analysis for all 137 antiferromagnets in our tests, so it is as sure as the calculated order and structure."}, "notes": ["The remaining notes are on the crystal's structure and ground state.", "r²SCAN can give a metal moments that are too large, or that the real one lacks, and can choose the wrong order."], "caution": "The crystal's structure or ground state is in some doubt; see the notes after the results.", "structure": {"cell": {"a": 4.828, "c": 19.896}, "sites": [["Y", "4c", 0, 0.5, 0], ["Y", "4d", 0, 0.5, 0.25], ["Y", "4e", 0, 0, 0.1216], ["In", "4e", 0, 0, 0.3756]], "relaxed_in": "r²SCAN", "starting_structure": "a calculated one from the Alexandria database"}, "values": {"is_altermagnet": false, "largest_spin_moment_within_a_sphere_μB": 0.36}, "ground_state": {"method": "r²SCAN", "program": "dft", "energy_above_hull_meV_per_atom": 62, "magnetic_order": "antiferromagnetic"}, "notes_on_the_results": {"notes": ["In the calculated order, spins are opposed in 1/5 of the Y3–Y3 pairs at 4.83 Å and in all at 6.15 Å. An element's sites are numbered as they come in the structure. The real crystal's pattern can be another.", "It isn't an altermagnet, since no symmetry takes one spin's atoms to the other's, though its moments cancel. None of the orders that were searched is one.", "The remaining notes are on the crystal's structure and ground state.", "Another structure of this formula, one from the Materials Project in space group P6_3/mmc, lies 42 meV per atom below the crystal.", "In its magnetic order, a distortion shifts atoms by up to 0.01 Å, which is averaged out in the structure that is given."]}}